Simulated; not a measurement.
{"material": "C2/m CuAl(001) on P2₁3 RhSi(110)", "family": "joints between two conductors", "design": {"substrate": "RhSi", "film": "CuAl", "fit": 1}, "method": "One abrupt interface between two stoichiometric slabs in vacuum, at 0 K, with the film strained to the substrate. Indices are on the axes of each space group's standard setting. Each crystal was relaxed beforehand in r²SCAN+rVV10 in VASP. The learned potential PET-MAD ranked its faces and endings, and with D3 chose the arrangement, and but for magnetic metals and some other magnets set the film's thinning and inner displacements and each slab's far face, which DFT holds as they are. r²SCAN+rVV10 in our DFT code (PAW, 480 eV, dipole correction) relaxed up to 6 Å on each side of the interface, and the same atoms of each slab alone, for up to three pairs of endings. The values are those of the pair with the highest work of separation less the cost of its two cuts, which is the potential's less what the bare slabs gain in DFT.", "check_against_measurements": {"summary": "The works were compared with published values for 30 pairs. The 6 pairs of solid elements, whose values rest on estimated surface energies, were 0.27 J/m² off (root mean square), but the 24 of a metal on a carbide, nitride or boride, mostly measured as liquid drops and then raised by 28% (the median by which the solid metals' calculated surface energies exceed their liquids' measured surface tensions), were 1.3 J/m² too high on average, and their differences hardly beat predicting none (1.15 against 1.26 J/m²). The work functions of 41 faces, nearly all of elements, were 0.31 eV off, and 0.11 eV too low on average. Works between other compounds, and the distance, are unchecked. About a fifth of the library was added after this comparison: most of its magnets, ordered alloys and semimetals, every crystal of over 24 atoms, and those with Pr, Nd or a noble gas.", "properties": {"work of separation": {"bar": "missed, with an error in a change of 1.18 J/m², against a bar of 0.45 and 1.44 for predicting no change", "least_change_taken_as_resolved": "1.45 J/m²"}, "contact potential": {"bar": "missed, with an error in a change of 0.41 eV, against a bar of 0.30 and 0.82 for predicting no change", "least_change_taken_as_resolved": "0.45 eV"}}}, "warnings": ["Nothing tests how far the two crystals would react in time, or whether this interface could be grown. Other faces, endings or oxygen contents can give very different values."], "caution": "Some of these results are doubtful; see the notes after them.", "substrate": {"formula": "RhSi", "space_group": "P2_13", "lattice_lengths_A": [4.678, 4.678, 4.678], "face": "(110)", "cells_in_the_ending": 1, "outer_planes_before_relaxing": "Si, RhSi at 0.6 Å, Rh at 1.2 Å, Rh at 1.6 Å", "on_the_relaxed_bare_face": "each element's outermost atom lies at a depth of 0.0 Å for Si and 0.5 Å for Rh", "bare_work_function_eV": 5.13}, "film": {"formula": "CuAl", "space_group": "C2/m", "lattice_lengths_A": [11.932, 4.062, 6.834], "face": "(001)", "cells_in_the_ending": 1, "outer_planes_before_relaxing": "Cu₂, Al₂ at 1.4 Å, Al at 1.7 Å, Cu₂ at 3.0 Å", "on_the_relaxed_bare_face": "each element's outermost atom lies at a depth of 0.0 Å for Cu and 1.3 Å for Al", "note": "The lattice lengths are the unstrained crystal's, and the bare levels the strained film's.", "bare_work_function_eV": 4.44}, "fit": "4 cells of CuAl(001) on 3 of RhSi(110), with [010] along [1-11], in 92.8 Å² and 216 atoms; the film is strained by −0.3% and −4.0% in the plane and +2.2% along its normal", "values": {"work_of_separation_J_per_m2": 2.65, "shortest_distance_across_A": 2.26, "contact_potential_eV": -0.68}, "standard_errors": {}, "definitions": {"work_of_separation_J_per_m2": "The energy to part the interface into two relaxed slabs, with the film still strained.", "shortest_distance_across_A": "The shortest distance between an atom of the substrate and one of the film.", "contact_potential_eV": "The film's work function less the substrate's, on the bare faces that join."}, "search": ["the learned potential PET-MAD, with D3's dispersion, relaxed 64 placings of 3 pairs of endings, and has a work of separation of 2.89 J/m² for this one", "RhSi ends, before relaxing and in one cell of its face, in Si, RhSi at 0.6 Å, Rh at 1.2 Å, Rh at 1.6 Å", "CuAl ends, before relaxing and in one cell of its face, in Cu₂, Al₂ at 1.4 Å, Al at 1.7 Å, Cu₂ at 3.0 Å"], "other_endings": ["in the same DFT with CuAl ending in CuAl₂, Cu₂ at 1.3 Å, Al₂ at 2.7 Å, which ranks 0.22 J/m² behind: contact potential −1.20 eV and work of separation 2.44 J/m², with a bare work function of 3.92 eV for CuAl and Cu–Si nearest across (its joined cell's furthest atom, of Al, moved 1.09 Å)", "in the same DFT with CuAl ending in Cu₂, CuAl₂ at 1.3 Å, Cu₂ at 2.7 Å, which ranks 0.22 J/m² behind: contact potential −0.34 eV and work of separation 2.48 J/m², with a bare work function of 4.78 eV for CuAl and Cu–Si nearest across (its joined cell's furthest atom, of Si, moved 0.46 Å)"], "bonding": "shortest distance across 2.26 Å (Cu–Si, the film's atom first); contacts within 1.17 times their covalent radii and 0.7 Å of both atoms' shortest: Cu–Si 12.9 per nm² at 2.26–2.71 Å, Cu–Rh 17.2 per nm² at 2.41–3.20 Å, Al–Rh 2.2 per nm² at 2.58–3.05 Å, Al–Si 1.1 per nm² at 2.62 Å", "structure": {"cell_A": [[4.678, 6.615, 0.0], [-9.355, 6.615, 0.0], [0.0, 0.0, 43.2]], "symbols": "Si Rh Si Rh Rh Rh Si Si Si Rh Si Rh Rh Rh Si Si Si Rh Si Rh Rh Rh Si Si Si Rh Si Rh Rh Rh Si Si Si Rh Si Rh Rh Rh Si Si Si Rh Si Rh Rh Rh Si Si Si Rh Si Rh Rh Rh Si Si Si Rh Si Rh Rh Rh Si Si Si Rh Si Rh Rh Rh Si Si Si Rh Si Rh Rh Rh Si Si Si Rh Si Rh Rh Rh Si Si Si Rh Si Rh Rh Rh Si Si Al Cu Al Cu Cu Al Al Al Cu Cu Al Cu Al Cu Cu Al Al Al Cu Cu Al Cu Al Cu Cu Al Al Al Cu Cu Al Cu Al Cu Cu Al Al Al Cu Cu Al Cu Al Cu Cu Al Al Al Cu Cu Al Cu Al Cu Cu Al Al Al Cu Cu Al Cu Al Cu Cu Al Al Al Cu Cu Al Cu Al Cu Cu Al Al Al Cu Cu Al Cu Al Cu Cu Al Al Al Cu Cu Al Cu Al Cu Cu Al Al Al Cu Cu Al Cu Al Cu Cu Al Al Al Cu Cu Al Cu Al Cu Cu Al Al Al Cu Cu", "substrate_atoms": 96, "positions_from_the_learned_potential_A": [[-1.87, 6.53, 6.92], [-4.19, 12.53, 7.45], [-2.87, 10.52, 7.53], [-0.57, 9.98, 8.14], [-2.83, 8.26, 8.32], [-6.59, 5.67, 9.14], [-0.44, 7.71, 8.86], [-4.28, 11.59, 9.66], [-1.93, 9.9, 10.08], [-4.21, 9.26, 10.7], [-2.79, 7.24, 10.69], [-0.46, 6.61, 11.35], [-2.8, 11.57, 11.72], [-1.89, 8.91, 12.32], [-5.11, 4.35, 12.32], [-4.25, 8.27, 12.93], [-1.91, 6.62, 13.37], [-4.22, 12.59, 13.98], [-2.77, 10.53, 13.98], [-0.48, 9.93, 14.61], [-2.82, 8.28, 14.97], [-6.57, 5.62, 15.63], [-0.47, 7.66, 15.6], [-4.25, 11.59, 16.29], [-1.96, 9.96, 16.7], [-4.21, 9.23, 17.27], [-2.8, 7.21, 17.37], [-0.57, 6.6, 17.93], [-2.88, 11.58, 18.3], [-1.88, 9.0, 19.04], [-5.12, 4.38, 18.78], [-4.26, 8.23, 19.52], [-6.55, 6.53, 6.92], [0.49, 5.92, 7.45], [1.81, 3.9, 7.53], [-5.25, 9.98, 8.14], [-7.51, 8.26, 8.32], [2.77, 5.67, 9.14], [-5.12, 7.71, 8.86], [0.4, 4.98, 9.66], [-6.61, 9.9, 10.08], [0.47, 2.64, 10.7], [-7.47, 7.24, 10.69], [-5.14, 6.61, 11.35], [1.88, 4.95, 11.72], [-6.56, 8.91, 12.32], [-5.11, 10.97, 12.32], [0.43, 1.65, 12.93], [-6.59, 6.62, 13.37], [0.45, 5.97, 13.98], [1.91, 3.92, 13.98], [-5.14, 9.94, 14.63], [-7.46, 8.28, 14.95], [2.8, 5.63, 15.6], [-5.12, 7.67, 15.63], [0.4, 4.97, 16.19], [-6.58, 9.93, 16.69], [0.48, 2.59, 17.15], [-7.44, 7.19, 17.36], [-5.17, 6.63, 17.94], [1.72, 4.93, 18.18], [-6.53, 8.98, 18.93], [-5.38, 11.18, 19.12], [0.53, 1.55, 19.36], [2.81, 6.53, 6.92], [-4.19, 5.92, 7.45], [-2.87, 3.9, 7.53], [-0.57, 3.37, 8.14], [1.85, 8.26, 8.32], [-1.91, 5.67, 9.14], [-0.44, 1.1, 8.86], [-4.28, 4.98, 9.66], [-1.93, 3.29, 10.08], [0.47, 9.26, 10.7], [1.88, 7.24, 10.69], [4.22, 6.61, 11.35], [-2.8, 4.95, 11.72], [-1.89, 2.29, 12.32], [-0.43, 4.35, 12.32], [0.43, 8.27, 12.93], [2.77, 6.62, 13.37], [-4.22, 5.97, 13.98], [-2.77, 3.92, 13.98], [-0.47, 3.3, 14.59], [1.85, 8.27, 14.96], [-1.87, 5.63, 15.57], [-0.43, 1.02, 15.58], [-4.28, 4.99, 16.19], [-1.96, 3.29, 16.57], [0.39, 9.21, 17.22], [1.88, 7.16, 17.31], [4.21, 6.58, 17.94], [-2.9, 4.89, 18.11], [-1.8, 2.27, 18.71], [-0.56, 4.31, 18.69], [0.4, 8.19, 19.43], [-5.28, 8.97, 36.28], [-7.58, 8.12, 36.28], [-4.01, 5.59, 36.17], [-5.86, 6.9, 35.06], [-3.46, 7.68, 35.04], [-7.66, 8.17, 33.71], [-4.9, 8.7, 33.47], [-4.51, 5.94, 33.24], [-6.37, 9.74, 31.96], [-6.28, 7.19, 31.95], [-2.25, 6.83, 30.66], [-4.56, 5.98, 30.64], [-4.53, 8.44, 30.63], [-6.36, 9.73, 29.33], [-6.24, 7.18, 29.28], [-4.62, 6.0, 27.98], [-7.71, 8.2, 27.77], [-4.96, 8.75, 27.57], [-3.33, 7.58, 26.26], [-3.21, 5.03, 26.21], [-5.06, 6.33, 24.9], [-5.01, 8.77, 24.9], [-7.31, 7.95, 24.87], [-3.3, 7.54, 23.57], [-3.27, 5.05, 23.67], [-4.96, 8.73, 22.19], [-4.28, 6.02, 21.66], [-7.6, 8.51, 21.61], [-6.19, 6.92, 20.47], [-2.44, 6.62, 19.99], [-1.78, 4.01, 36.28], [-4.07, 3.16, 36.28], [-0.51, 0.63, 36.17], [-2.35, 1.94, 35.06], [0.04, 2.72, 35.04], [-4.15, 3.2, 33.71], [-1.4, 3.74, 33.47], [-1.0, 0.98, 33.24], [-2.86, 4.78, 31.96], [-2.77, 2.23, 31.95], [1.26, 1.86, 30.66], [-1.06, 1.02, 30.64], [-1.03, 3.48, 30.63], [-2.85, 4.76, 29.33], [-2.73, 2.21, 29.28], [-1.11, 1.04, 27.98], [-4.2, 3.24, 27.77], [-1.45, 3.79, 27.57], [0.18, 2.62, 26.26], [-9.06, 6.69, 26.21], [-1.52, 1.37, 24.88], [-1.5, 3.81, 25.02], [-3.85, 2.97, 24.87], [0.28, 2.61, 23.52], [-9.08, 6.68, 23.67], [-1.82, 3.47, 22.68], [-0.83, 0.99, 21.84], [-4.38, 3.25, 21.96], [-2.68, 2.13, 20.93], [-0.35, 3.23, 20.8], [-7.62, 5.66, 36.28], [-5.24, 11.42, 36.28], [-1.68, 8.9, 36.17], [-3.52, 10.21, 35.06], [-5.8, 4.38, 35.04], [-5.32, 11.47, 33.71], [-7.24, 5.39, 33.47], [-2.17, 9.25, 33.24], [-8.71, 6.43, 31.96], [-3.94, 10.5, 31.95], [-4.59, 3.52, 30.66], [-2.22, 9.29, 30.64], [-6.87, 5.13, 30.63], [-8.7, 6.42, 29.33], [-3.9, 10.48, 29.28], [-2.28, 9.31, 27.98], [-5.37, 11.51, 27.77], [-7.29, 5.44, 27.57], [-5.67, 4.27, 26.26], [-0.87, 8.34, 26.21], [-2.72, 9.62, 24.9], [-7.35, 5.48, 24.91], [-4.97, 11.21, 24.9], [-5.7, 4.3, 23.58], [-0.93, 8.31, 23.59], [-7.41, 5.68, 22.31], [-2.25, 8.75, 21.57], [-5.38, 11.52, 21.89], [-3.75, 10.38, 20.57], [-6.09, 4.44, 20.82], [0.56, 7.32, 36.28], [-1.74, 6.46, 36.28], [1.83, 3.94, 36.17], [-0.01, 5.24, 35.06], [2.38, 6.03, 35.04], [-1.81, 6.51, 33.71], [0.94, 7.05, 33.47], [1.34, 4.29, 33.24], [-0.52, 8.08, 31.96], [-0.43, 5.54, 31.95], [3.6, 5.17, 30.66], [1.28, 4.33, 30.64], [1.31, 6.79, 30.63], [-0.51, 8.07, 29.33], [-0.39, 5.52, 29.28], [1.23, 4.35, 27.98], [-1.86, 6.55, 27.77], [0.89, 7.1, 27.57], [2.52, 5.93, 26.26], [-6.72, 9.99, 26.21], [0.81, 4.64, 24.94], [0.84, 7.12, 24.94], [-1.46, 6.27, 24.98], [2.57, 5.88, 23.67], [-6.67, 9.98, 23.47], [0.92, 7.24, 22.39], [1.15, 4.61, 22.07], [-1.6, 6.17, 22.21], [0.03, 5.85, 20.38], [2.52, 6.29, 20.3]], "relaxed_positions_A": [[-1.87, 6.53, 6.92], [-4.19, 12.53, 7.45], [-2.87, 10.52, 7.53], [-0.57, 9.98, 8.14], [-2.83, 8.26, 8.32], [-6.59, 5.67, 9.14], [-0.44, 7.71, 8.86], [-4.28, 11.59, 9.66], [-1.93, 9.9, 10.08], [-4.21, 9.26, 10.7], [-2.79, 7.24, 10.69], [-0.46, 6.61, 11.35], [-2.8, 11.57, 11.72], [-1.89, 8.91, 12.32], [-5.11, 4.35, 12.32], [-4.25, 8.27, 12.93], [-1.91, 6.62, 13.37], [-4.22, 12.59, 13.98], [-2.77, 10.53, 13.98], [-0.47, 9.93, 14.62], [-2.82, 8.28, 14.99], [-6.57, 5.61, 15.64], [-0.46, 7.67, 15.62], [-4.24, 11.6, 16.28], [-1.94, 9.96, 16.71], [-4.2, 9.26, 17.3], [-2.79, 7.22, 17.37], [-0.55, 6.62, 17.96], [-2.88, 11.58, 18.32], [-1.88, 9.02, 19.07], [-5.11, 4.42, 18.82], [-4.27, 8.22, 19.54], [-6.55, 6.53, 6.92], [0.49, 5.92, 7.45], [1.81, 3.9, 7.53], [-5.25, 9.98, 8.14], [-7.51, 8.26, 8.32], [2.77, 5.67, 9.14], [-5.12, 7.71, 8.86], [0.4, 4.98, 9.66], [-6.61, 9.9, 10.08], [0.47, 2.64, 10.7], [-7.47, 7.24, 10.69], [-5.14, 6.61, 11.35], [1.88, 4.95, 11.72], [-6.56, 8.91, 12.32], [-5.11, 10.97, 12.32], [0.43, 1.65, 12.93], [-6.59, 6.62, 13.37], [0.45, 5.97, 13.98], [1.91, 3.92, 13.98], [-5.14, 9.94, 14.64], [-7.46, 8.26, 14.97], [2.81, 5.64, 15.63], [-5.11, 7.68, 15.64], [0.42, 4.98, 16.2], [-6.58, 9.93, 16.69], [0.47, 2.63, 17.16], [-7.45, 7.19, 17.34], [-5.17, 6.65, 17.94], [1.72, 4.94, 18.21], [-6.52, 8.96, 18.9], [-5.31, 11.14, 19.05], [0.55, 1.62, 19.35], [2.81, 6.53, 6.92], [-4.19, 5.92, 7.45], [-2.87, 3.9, 7.53], [-0.57, 3.37, 8.14], [1.85, 8.26, 8.32], [-1.91, 5.67, 9.14], [-0.44, 1.1, 8.86], [-4.28, 4.98, 9.66], [-1.93, 3.29, 10.08], [0.47, 9.26, 10.7], [1.88, 7.24, 10.69], [4.22, 6.61, 11.35], [-2.8, 4.95, 11.72], [-1.89, 2.29, 12.32], [-0.43, 4.35, 12.32], [0.43, 8.27, 12.93], [2.77, 6.62, 13.37], [-4.22, 5.97, 13.98], [-2.77, 3.92, 13.98], [-0.46, 3.3, 14.58], [1.85, 8.27, 14.97], [-1.86, 5.63, 15.59], [-0.44, 1.04, 15.59], [-4.27, 5.0, 16.2], [-1.96, 3.29, 16.6], [0.4, 9.22, 17.27], [1.91, 7.18, 17.34], [4.24, 6.61, 17.95], [-2.91, 4.92, 18.12], [-1.79, 2.29, 18.76], [-0.57, 4.32, 18.76], [0.39, 8.2, 19.46], [-5.31, 8.94, 36.38], [-7.61, 8.09, 36.38], [-4.04, 5.56, 36.27], [-5.89, 6.87, 35.16], [-3.49, 7.65, 35.14], [-7.68, 8.14, 33.81], [-4.93, 8.67, 33.57], [-4.53, 5.91, 33.34], [-6.4, 9.71, 32.06], [-6.3, 7.16, 32.05], [-2.28, 6.8, 30.76], [-4.59, 5.95, 30.74], [-4.56, 8.41, 30.73], [-6.39, 9.7, 29.43], [-6.27, 7.15, 29.38], [-4.64, 5.97, 28.08], [-7.73, 8.17, 27.87], [-4.98, 8.72, 27.67], [-3.36, 7.55, 26.36], [-3.24, 5.0, 26.31], [-5.06, 6.29, 24.97], [-5.04, 8.74, 25.0], [-7.34, 7.93, 24.95], [-3.35, 7.52, 23.6], [-3.3, 5.04, 23.69], [-4.99, 8.7, 22.18], [-4.22, 6.01, 21.55], [-7.64, 8.45, 21.69], [-6.23, 6.9, 20.49], [-2.36, 6.65, 19.98], [-1.8, 3.98, 36.38], [-4.1, 3.13, 36.38], [-0.53, 0.6, 36.27], [-2.38, 1.91, 35.16], [0.02, 2.69, 35.14], [-4.17, 3.17, 33.81], [-1.42, 3.71, 33.57], [-1.02, 0.95, 33.34], [-2.89, 4.75, 32.06], [-2.79, 2.2, 32.05], [1.23, 1.83, 30.76], [-1.08, 0.99, 30.74], [-1.05, 3.45, 30.73], [-2.88, 4.73, 29.43], [-2.76, 2.18, 29.38], [-1.13, 1.01, 28.08], [-4.23, 3.21, 27.87], [-1.47, 3.76, 27.67], [0.15, 2.59, 26.36], [-9.08, 6.66, 26.31], [-1.54, 1.33, 24.96], [-1.53, 3.77, 25.11], [-3.89, 2.96, 24.92], [0.26, 2.58, 23.62], [-9.09, 6.64, 23.74], [-1.83, 3.45, 22.74], [-0.87, 0.94, 21.93], [-4.4, 3.23, 22.01], [-2.69, 2.08, 20.99], [-0.35, 3.19, 20.88], [-7.65, 5.63, 36.38], [-5.27, 11.39, 36.38], [-1.7, 8.87, 36.27], [-3.55, 10.18, 35.16], [-5.83, 4.35, 35.14], [-5.34, 11.44, 33.81], [-7.27, 5.36, 33.57], [-2.19, 9.22, 33.34], [-8.73, 6.4, 32.06], [-3.96, 10.47, 32.05], [-4.61, 3.49, 30.76], [-2.25, 9.26, 30.74], [-6.9, 5.1, 30.73], [-8.73, 6.39, 29.43], [-3.93, 10.45, 29.38], [-2.3, 9.28, 28.08], [-5.4, 11.48, 27.87], [-7.32, 5.41, 27.67], [-5.69, 4.24, 26.36], [-0.9, 8.31, 26.31], [-2.72, 9.57, 24.97], [-7.37, 5.45, 24.99], [-4.99, 11.18, 24.98], [-5.75, 4.26, 23.65], [-0.96, 8.28, 23.64], [-7.45, 5.65, 22.33], [-2.27, 8.72, 21.6], [-5.42, 11.49, 21.9], [-3.72, 10.38, 20.59], [-6.08, 4.43, 20.86], [0.54, 7.29, 36.38], [-1.76, 6.43, 36.38], [1.81, 3.91, 36.27], [-0.04, 5.21, 35.16], [2.36, 6.0, 35.14], [-1.83, 6.48, 33.81], [0.92, 7.02, 33.57], [1.31, 4.26, 33.34], [-0.55, 8.05, 32.06], [-0.45, 5.51, 32.05], [3.57, 5.14, 30.76], [1.26, 4.3, 30.74], [1.29, 6.76, 30.73], [-0.54, 8.04, 29.43], [-0.42, 5.49, 29.38], [1.21, 4.32, 28.08], [-1.89, 6.52, 27.87], [0.87, 7.07, 27.67], [2.49, 5.9, 26.36], [-6.75, 9.96, 26.31], [0.79, 4.61, 25.01], [0.81, 7.11, 25.04], [-1.51, 6.25, 25.02], [2.55, 5.86, 23.78], [-6.66, 9.94, 23.52], [0.93, 7.22, 22.48], [1.18, 4.57, 22.11], [-1.6, 6.16, 22.23], [0.11, 5.86, 20.42], [2.6, 6.3, 20.25]], "largest_force_eV_per_A": 0.025}, "notes_on_the_results": {"warnings": ["The joined cell has rearranged, moving an atom of Cu in CuAl by 1.9 Å, and another search could end elsewhere."]}, "run_times": ["structure search with the learned potential PET-MAD and D3 (216 atoms): 847 s on 16 vCPUs (AMD EPYC).", "r²SCAN+rVV10 relaxation of a slab in our DFT code, 7 runs (96 to 216 atoms): 114 to 1,126 s each on 16 vCPUs (Intel Xeon).", "r²SCAN+rVV10 single point of a slab in our DFT code, 3 runs (216 atoms): 537 to 682 s each on 60 vCPUs (Intel Xeon).", "r²SCAN+rVV10 single point of a slab in our DFT code, 4 runs (96 to 120 atoms): 105 to 385 s each on 16 vCPUs (AMD EPYC, Intel Xeon)."]}